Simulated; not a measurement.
{"fragment": "CH3CH2CHCH2", "formula": "C4H8", "face": "Mo(110)", "about": "Part of a network of reactions for the thermal atomic layer deposition of Mo on itself. The slab was cut from the crystal at rev-vdW-DF2's lattice (a = 3.149 Å), and is 6.7 Å thick, with its lowest 50% of atoms held. In rev-vdW-DF2's tests of this slab with Cl, CO and an adatom, a finer k-mesh than the energies' moved an energy of adsorption by up to 0.03 eV (1.5%), a wider cell (where the site was the same) by 0.02 eV (0.8%), and more held layers by 0.02 eV (0.9%), where the percentages are of those energies' mean size. ", "method": "Plane-wave PAW DFT. rev-vdW-DF2 made the structures and vibrations, from starts that learned potentials proposed, and r²SCAN+rVV10, optB88-vdW and RPBE are single points on those structures. optB88-vdW is close kin to rev-vdW-DF2, so their agreement shows little, and RPBE has no dispersion, so it binds large fragments too weakly. A star marks what is adsorbed. Each fragment is alone in its cell on a clean face, where a film that grows is crowded and rough. Energies are electronic, with no zero-point energy unless they say so. The slab is Mo64, with its lowest 32 atoms held, in a cell of 1.12 nm² by 25 Å, with a dipole correction. Its k-mesh is 2×2 shifted for structures and 3×3 for energies, which are extrapolated from a Gaussian smearing of 0.2 eV. Each energy had a search for lower electronic states. rev-vdW-DF2's also tested for a magnet, and the other methods have spin only where it found one. Free molecules and solids were relaxed in rev-vdW-DF2 too, in cells and meshes of their own, and each method has one cutoff for them and the slab. Atoms count as bonded within 1.22 times the sum of their covalent radii plus 0.1 Å, and hollows of different stacking aren't told apart. Wavenumbers are with the slab held still, so by the reduced mass the stretch of a bond to one of its atoms is too low, by up to about half where that atom is much the lighter.", "search": "The learned potential PET-MAD relaxed 112 starts, which were made by docking it at random sites. It then tried 64 changes to the lowest. Another learned potential relaxed 144 more starts. DFT relaxed 5 of the proposed structures.", "known_errors": ["Against 9 binding energies of H, O and small molecules on Ru, Rh and Ir, derived from measurements, the mean absolute error was 0.33 eV (29% of the mean size) in rev-vdW-DF2, 0.49 (43%) in r²SCAN+rVV10, 0.33 (29%) in optB88-vdW and 0.29 (25%) in RPBE. In rev-vdW-DF2, all of them were too strong. RPBE's error is mostly that of NH₃ and two alkanes, which it binds too weakly or not at all. In rev-vdW-DF2, 7 differences between them of over 0.2 eV (0.61 on average) were 25% off, and 100% had the right sign. So rev-vdW-DF2 missed our pass mark (0.2 eV and 25%, with differences under 50% off and 85% right in sign). Trends between faces are barely tested. No measured case had a halogen, a precursor or a large ligand, or was on Mo or a compound.", "A random 75 early fragments were searched again, about three times as hard and from another seed. In rev-vdW-DF2 that found a state over 0.1 eV lower (3% of a mean formation energy) in 6 of them, by at most 0.8 eV. The larger ones among them had had about 50 to 65 starts on PET-MAD, where later ones have 112."], "adsorption_energy_eV": {"reaction": "CH3CH2CHCH2(g) → CH3CH2CHCH2*", "rev-vdW-DF2": -1.88, "r²SCAN+rVV10": -2.16, "optB88-vdW": -1.78, "RPBE": -0.64, "range": "1.52 eV, 94% of their mean size (0.38 eV without RPBE)", "signs": "agree"}, "formation_energy_eV": {"reaction": "4 CH4(g) → CH3CH2CHCH2* + 4 H2(g)", "rev-vdW-DF2": 1.58, "r²SCAN+rVV10": 1.73, "optB88-vdW": 1.66, "RPBE": 3.18, "range": "1.60 eV, 79% of their mean size (0.15 eV without RPBE)", "signs": "agree"}, "desorption": {"about": "Whole, by detailed balance with an ideal gas, assuming that every collision sticks with no barrier, on 15 sites a nm². It may react sooner. The adsorbate's atoms vibrate harmonically on a rigid slab, with imaginary modes and those under 50 cm⁻¹ raised to that, which understates the entropy of what is loosely bound.", "°C": [200, 300, 400], "rev-vdW-DF2_zero_point_change_on_adsorbing_eV": -0.07, "free_energy_of_adsorption_at_10_Pa_eV": {"rev-vdW-DF2": [-0.59, -0.3, -0.02], "r²SCAN+rVV10": [-0.86, -0.58, -0.3], "optB88-vdW": [-0.48, -0.2, 0.09], "RPBE": [0.65, 0.94, 1.22]}, "log10_rate_constant_per_s": {"rev-vdW-DF2": [-2.2, 1.3, 3.8], "r²SCAN+rVV10": [-5.2, -1.1, 1.7], "optB88-vdW": [-1.1, 2.3, 4.6], "RPBE": [11.0, 12.2, 13.1], "range": [16.2, 13.3, 11.4], "range_without_RPBE": [4.1, 3.4, 2.9]}}, "in_rev-vdW-DF2": {"bonded": "C to 3 Mo; H to 1 Mo (×2); C to 2 Mo", "bonds_to_the_slab_Å": {"C1–Mo(s)": [2.38, 2.4, 2.46], "H2–Mo(s)": [2.03], "C4–Mo(s)": [2.18, 2.52], "H5–Mo(s)": [2.09]}, "own_bonds_Å": {"C1–H2": 1.16, "C1–C4": 1.51, "C4–H5": 1.15, "C4–C6": 1.53, "C6–C9": 1.52}, "bader_charge_e": -0.8, "bader_charges_e": {"C1": -0.46, "C4": -0.31, "C6": 0.06, "C9": 0.01}, "work_function_eV": {"clean": 4.84, "with_it": 4.21}, "d_band_centre_of_the_bonded_atoms_when_clean_eV": -0.21, "largest_move_of_a_slab_atom_Å": 0.11, "wavenumbers_cm-1": "72 95 135 168 229 297 330 374 445 464 632 750 805 913 971 997 1031 1043 1068 1118 1216 1276 1307 1326 1387 1396 1419 1437 2350 2430 2707 2887 2900 2937 2959 3006", "poses_and_their_eV_above_it_on_the_structures_mesh": [["C to 3 Mo; H to 1 Mo (×2); C to 2 Mo", 0.0], ["C to 2 Mo; C to 3 Mo; H to 1 Mo (×2); C to 1 Mo", 0.06], ["C to 2 Mo; C to 3 Mo; H to 1 Mo (×2); C to 1 Mo", 0.09], ["C to 2 Mo (×2); H to 1 Mo (×2)", 0.09], ["C to 3 Mo; H to 1 Mo; C to 1 Mo", 0.17]], "structure_Å": "C1 0.00 0.00 1.77; H2 -0.44 -1.05 1.97; H3 -0.55 0.64 2.48; C4 1.50 -0.04 1.96; H5 1.83 -1.13 2.07; C6 2.09 0.73 3.14; H7 1.66 1.74 3.14; H8 1.76 0.24 4.08; C9 3.60 0.81 3.13; H10 3.96 1.46 2.29; H11 4.07 -0.18 3.03; H12 4.00 1.29 4.04; Mo(s) -0.49 -1.50 -0.01; Mo(s) -1.37 1.10 0.04; Mo(s) 1.33 1.03 0.06; Mo(s) 2.34 -1.49 0.08"}, "run_times": ["a search for a fragment's poses with the learned potential PET-MAD (76 atoms): 486 s on 16 vCPUs (AMD EPYC).", "relaxations with a learned potential, and not DFT (76 atoms): 9 s on one shared H100.", "rev-vdW-DF2 relaxation of a slab, 6 runs (64 to 76 atoms): 29 to 171 s each on 16 vCPUs (AMD EPYC).", "rev-vdW-DF2 single point on a slab, with a search for lower electronic states, 4 runs (64 to 76 atoms): 20 to 447 s each on 16 vCPUs (AMD EPYC).", "r²SCAN+rVV10 single point on a slab, with a search for lower electronic states, 2 runs (64 to 76 atoms): 166 to 263 s each on 16 vCPUs (AMD EPYC).", "optB88-vdW single point on a slab, with a search for lower electronic states, 2 runs (64 to 76 atoms): 41 to 89 s each on 16 vCPUs (AMD EPYC).", "RPBE single point on a slab, with a search for lower electronic states, 2 runs (64 to 76 atoms): 45 to 65 s each on 16 vCPUs (AMD EPYC).", "rev-vdW-DF2 force constants of an adsorbate by finite differences in the DFT code, 2 runs (76 atoms): 663 to 689 s each on 16 vCPUs (AMD EPYC)."]}